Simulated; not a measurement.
{"property": "XPS core-level shifts at a defect", "host": "silicon", "formula": "Si", "space_group": "Fd-3m", "defect": "C on a site of Si next to an interstitial Cl", "symbol": "C_Si–Cl_i(-1)", "charge": -1, "series": ["Core-level shifts of Cl in silicon", "Core-level shifts of C in silicon", "Core-level shifts of the host's atoms around a guest on a site of Si next to an interstitial Cl in silicon"], "method": "Every value is calculated by DFT, and not measured, in the plane-wave PAW program VASP 6.6.1. The cell has 216 sites, on a lattice from r²SCAN in our DFT code, with one mean-value k-point, a cutoff of 410 eV and the PAW files C, Cl_GW and Si_GW. The start is the lowest state of this charge in an earlier search of many sites, shapes and spins, in r²SCAN and HSE06. Its relaxation is in the meta-GGA r²SCAN, as a closed shell. That state's bonds, charges and core levels are used to choose at most three atoms, within 5.5 Å of the defect. On that structure, r²SCAN, the screened hybrid HSE06 and the GGA PBEsol give each one's binding energy as the difference of two total energies (ΔSCF), without and with a whole core hole. Its electron leaves the cell, the valence electrons relax, and the atoms and the other core electrons are held. The hole has no spin, and there is no spin–orbit coupling. Such an energy holds a constant of the PAW file, so only its shift is given, from a reference in the same supercell. Our own code aligns each cell with the perfect one by its far atoms' core levels, and takes out the potential of a charged defect's images, as Kumagai and Oba's point charges (Phys. Rev. B 89, 195205) in the crystal's calculated static permittivity. The warm-ups start from neutral atoms' density, which in a charged cell draws a harmless warning from VASP's mixer (BRMIX).", "definitions": "A positive shift is to a higher binding energy. It's that between two peaks of one sample, with one Fermi level, in the limit of few defects. A defect that moves the Fermi level also moves all the peaks together, which isn't counted. A charged defect's own potential is counted, with no screening by free carriers or by a nearby defect of the other sign. The initial-state part is from the Kohn–Sham core level in the ground state, and the screening part is the rest, which is negative where the electrons screen the hole better than at the reference. The final state is the one that an SCF with a closed shell reached, and there are no satellites, widths or intensities. Few atoms lie beside a dilute defect, so a shift doesn't show that its peak could be seen. A small v is a vacancy.", "lab_check": "This method missed its lab check, whose mark was a mean miss of 25%. On 36 shifts of a host's atom with one or two known bonds changed, r²SCAN's mean miss was 0.63 eV, or 56% of the measured shifts' mean size (59% in HSE06 and 52% in PBEsol). Of the 34 that were measured at 0.3 eV or more, it gave 33 the right sign and 1 almost no shift, but it gave the smaller shift of Si–H in silicon the wrong sign. All are lines of O, C, Si, Ge or As, so no metal's line was checked, and none was measured at a lone defect in a bulk crystal. They are of the same bond at a surface, at an interface or in a film, where its strain, screening and charge differ. Our shift was too large in 13 of the 14 where our defect was charged (mostly O–H), and too small in 15 of the 22 where it was neutral. On 6 shifts between two forms of a guest, mostly in heavily doped or implanted samples, r²SCAN's mean miss was 2.55 eV (89%), with every sign right. Most of that miss is from two shifts in SiO₂ between forms of opposite charge, which it made about 2.5 times too large.", "known_error": "In our tests in r²SCAN, a cell about twice as large moved 35 shifts at 16 charged defects by a mean 0.02 eV (1.5% of their mean size) and at most 0.08, and 12 shifts at 6 neutral ones by a mean 0.04 eV (6%) and at most 0.15, at a deep defect in silicon. A cutoff of 600 eV with harder PAW files for the light elements moved 20 shifts by a mean 0.01 eV (0.7%). Like atoms' core levels in the perfect cells differ by up to 0.04 eV, and mostly by under 0.01, so a shift of under 0.1 eV means little. Searching 61 defects again, with three times the random moves, found a lower state at 7 of their 183 stable charges (4%).", "notes": ["With one k-point, atoms that should be alike beside a deep defect in silicon can differ in their places and shifts, and the most shifted of them is the one given. ", "In our tests on a few gas molecules, the frozen core of this PAW file for Si made Si 2p shifts about 10% larger than all-electron ΔSCF's in PySCF with bonds to F or Cl, and about 20% with bonds to O."], "lines": [{"line": "Cl 2p", "atom": "Cl1", "which": "the defect's own Cl", "neighbours_in_r²SCAN": "1 Si at 2.04 Å and 1 C at 2.49 Å", "against": "the line of Cl_i(+1) in the same crystal", "shift_eV": {"r²SCAN": -1.91, "HSE06": -1.97, "PBEsol": -1.76}, "agreement_between_methods": "The three methods agree on the sign. They span 0.21 eV, or 11% of their mean size.", "parts_in_r²SCAN_eV": {"initial_state": -1.99, "screening": 0.08}, "alignment_and_images_included_in_r²SCAN_eV": -0.46, "reference_sites_in_r²SCAN": [{"neighbours": "2 Si at 2.14 Å"}]}, {"line": "C 1s", "atom": "C2", "which": "the defect's own C", "neighbours_in_r²SCAN": "3 Si at 1.89 to 1.90 Å", "against": "the line of C_Si(0) in the same crystal", "shift_eV": {"r²SCAN": -2.32, "HSE06": -2.42, "PBEsol": -2.06}, "agreement_between_methods": "The three methods agree on the sign. They span 0.36 eV, or 16% of their mean size.", "parts_in_r²SCAN_eV": {"initial_state": -2.02, "screening": -0.3}, "alignment_and_images_included_in_r²SCAN_eV": -0.17, "reference_sites_in_r²SCAN": [{"neighbours": "4 Si at 2.01 to 2.02 Å"}]}, {"line": "Si 2p", "atom": "Si3", "which": "the Si whose bonds the defect changes most, or one of several such, which is on or near a site of its own, 1.9 Å from the nearest part of the defect", "neighbours_in_r²SCAN": "1 C at 1.89 Å and 3 Si at 2.30 to 2.44 Å", "against": "the line of Si in the perfect crystal", "shift_eV": {"r²SCAN": -0.11, "HSE06": -0.11, "PBEsol": -0.09}, "agreement_between_methods": "The three methods don't settle the sign, as at least one is within 0.1 eV of zero. They span 0.02 eV, or 19% of their mean size.", "parts_in_r²SCAN_eV": {"initial_state": -0.1, "screening": -0.01}, "alignment_and_images_included_in_r²SCAN_eV": -0.19, "reference_sites_in_r²SCAN": [{"neighbours": "4 Si at 2.36 Å"}]}], "structure_in_r²SCAN": {"shape": "One Cl lies between the sites, with 1 Si at 2.04 Å and 1 C at 2.49 Å. One C lies between the sites, with 3 Si at 1.89 to 1.90 Å. A 4-fold site of Si is empty, 1.19 Å from the Cl and 1.30 Å from the C. Those two atoms are 2.49 Å apart.", "largest_force_eV_per_Å": 0.02, "triplet_above_the_closed_shell_at_this_structure_and_k_point_eV": 0.43, "nearest_and_most_shifted_atoms": {"columns": "atom, x, y and z (Å from the defect's middle), and initial-state shift (eV; C 1s, Cl 2p and Si 2p) from its own site in the perfect crystal, or for one of the defect's own atoms from its reference", "rows": ["Cl1 -0.724 0.677 0.724 -1.99", "C2 0.737 -0.713 -0.737 -2.02", "Si3 1.344 0.977 -1.344 -0.10", "Si4 1.349 -1.319 0.953 -0.10", "Si5 -0.953 -1.319 -1.349 -0.10", "Si6 -1.884 1.896 1.884 -0.08", "Si7 2.800 -0.044 -2.800 -0.59", "Si8 2.805 -2.778 -0.066 -0.58", "Si9 0.066 -2.779 -2.805 -0.58", "Si10 -2.929 0.105 2.929 -0.33", "Si11 -0.082 2.939 2.916 -0.32", "Si12 -2.916 2.939 0.082 -0.32", "Si13 1.401 -4.103 -1.401 -0.38", "Si14 4.131 -1.374 -1.399 -0.39", "Si15 1.399 -1.374 -4.131 -0.39", "Si16 2.583 2.592 -0.008 -0.15", "Si17 4.112 1.373 -4.112 -0.40", "Si18 4.115 -4.087 1.354 -0.39", "Si19 -1.354 -4.088 -4.115 -0.39"]}, "references": {"C_Si(0)": "One C lies on a 4-fold site of Si, with 4 Si at 2.01 to 2.02 Å.", "Cl_i(+1)": "One Cl lies between the sites, with 2 Si at 2.14 Å. Of the host's other atoms, these have drawn apart: Si–Si from 2.36 to 3.95 Å."}, "primitive_cell_Å": ["0.0000 2.7221 -2.7221", "-2.7221 -2.7221 0.0000", "0.0000 2.7221 2.7221"], "supercell_matrix": [[-3, -6, -3], [-3, 0, 3], [-3, 0, -3]], "nearest_image_Å": 16.3}, "run_times": ["r²SCAN relaxation in VASP, with core levels and a triplet's single point, 2 runs (217 atoms): 1,798 to 2,194 s each on 16 vCPUs (AMD EPYC).", "r²SCAN relaxation of the perfect cell in VASP, with core levels and Bader charges (216 atoms): 645 s on 16 vCPUs (AMD EPYC).", "r²SCAN relaxation in VASP, with core levels, a triplet's single point and Bader charges (216 atoms): 1,351 s on 16 vCPUs (AMD EPYC).", "r²SCAN single point in VASP, and its Bader charges in critic2 (216 atoms): 600 s on 16 vCPUs (AMD EPYC).", "r²SCAN single points without a core hole and with each, in VASP, from a semilocal warm-up, 4 runs (216 to 217 atoms): 883 to 1,510 s each on 16 vCPUs (AMD EPYC, Intel Xeon).", "HSE06 single point without a core hole, in VASP, from a semilocal warm-up, 4 runs (216 to 217 atoms): 1,357 to 1,535 s each on 16 vCPUs (AMD EPYC).", "HSE06 single point with a core hole, in VASP, from a semilocal warm-up, 6 runs (216 to 217 atoms): 1,171 to 2,460 s each on 16 vCPUs (AMD EPYC).", "PBEsol single points without a core hole and with each, in VASP, from a semilocal warm-up, 4 runs (216 to 217 atoms): 363 to 751 s each on 16 vCPUs (AMD EPYC).", "PBEsol single point without a core hole, in VASP, from a semilocal warm-up (216 atoms): 205 s on 16 vCPUs (AMD EPYC)."]}